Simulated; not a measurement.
{"formula": "TlBa2SbO6", "space_group": "Fm-3m", "property": "Bader charges", "method": {"name": "r²SCAN, with Bader's analysis of the density", "program": "our DFT code", "known_error": "In our tests on over 100 crystals, our DFT code's and VASP's mean charges of an element differed by 0.01 e in the median, and by about 0.3 e at most, in perchlorates, where our DFT code's match a calculation with all the electrons."}, "notes": ["A Bader charge is not an oxidation state: in a salt it's usually smaller, and in an alloy it also counts how the atoms share the space.", "Our own script averages the atoms' charges, and gives any maximum of the density on a bond between two like atoms of a non-metal or metalloid to those atoms.", "The values leave out spin–orbit coupling."], "caution": "The crystal's structure or ground state is in some doubt; see the notes after the results.", "structure": {"cell": {"a": 8.42}, "sites": [["Tl", "4a", 0, 0, 0], ["Ba", "8c", 0.25, 0.25, 0.25], ["Sb", "4b", 0.5, 0.5, 0.5], ["O", "24e", 0.2642, 0, 0]], "relaxed_in": "r²SCAN", "starting_structure": "a calculated one from the Open Quantum Materials Database"}, "values": {"mean_charges_e": {"Tl": 1.71, "Ba": 1.6, "Sb": 3.04, "O": -1.33}, "mean_basin_volumes_Å3": {"Tl": 14.1, "Ba": 22.7, "Sb": 8.7, "O": 13.5}}, "ground_state": {"method": "r²SCAN", "program": "our DFT code", "energy_above_hull_meV_per_atom": 5, "magnetic_order": "none"}, "notes_on_the_results": {"notes": ["The remaining notes are on the crystal's structure and ground state.", "The crystal lies 5 meV per atom above another structure of this formula, one built by analogy with a form of Ba₂LaSbO₆, in space group R-3.", "In r²SCAN, a gap as narrow as this crystal's is often half the real one, or less."]}, "run_times": {"this_property": ["Our DFT code, r²SCAN single point with Bader charges (10 atoms, 7×7×7 k-mesh): 10 s on 4 vCPUs (AMD EPYC)."]}}